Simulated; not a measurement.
{"title": "SiH₂Br₂(g) → SiH₂Br* + Br*, at two bonded surface atoms (bare Si and bare Si) on otherwise H-covered Si(110)", "sort": "dissociative adsorption", "process": "epitaxy on Si from the vapour, or its doping, pretreatment or contamination", "equation": "SiH₂Br₂(g) → SiH₂Br* + Br*", "surface": "H-covered Si(110): unreconstructed. Each dangling bond bears H, except at the reacting site. The site is two bonded surface atoms (Si and Si), which are bare. What it costs to uncover a site isn't counted. In the equation, * marks a group on the surface.", "molecules": ["dibromosilane"], "series": [{"series": "dissociative adsorption, as the reaction changes (crystal: Si; face: (110); cover of the other sites: H; at two bonded surface atoms (bare Si and bare Si))", "what_changes": "the reaction", "here": "SiH₂Br₂(g) → SiH₂Br* + Br*"}, {"series": "dissociative adsorption, as the face changes (reaction: SiH₂Br₂(g) → SiH₂Br* + Br*; crystal: Si; cover of the other sites: H)", "what_changes": "the face", "here": "(110), at two bonded surface atoms (bare Si and bare Si)"}, {"series": "dissociative adsorption, as the crystal changes (reaction: SiH₂Br₂(g) → SiH₂Br* + Br*; face: (110); cover of the other sites: H; site: two bonded surface atoms)", "what_changes": "the crystal", "here": "Si, at two bonded surface atoms (bare Si and bare Si)"}], "method": {"slab": "The slab has 5 atomic layers, and was built at the bulk's r²SCAN+rVV10 lattice constants. Its lowest layer is held, as is the underside's ending of H. The top's reconstruction and cover were chosen, and weren't tested against others. For this record DFT relaxed all but the 24 held atoms of the slab's 82 (Si₆₀H₂₂), in a periodic cell of 11.53 by 10.87 Å at 90° (1.25 nm²) that is 27.5 Å high. Any DFT that went into making the slab beforehand, as for its lattice constants, was done in our DFT code, another plane-wave PAW code.", "dft": "Plane-wave PAW DFT in VASP 6.6.1, with a cutoff of 500 eV, a 2×2 mesh of k-points shifted from Γ by 0.5 and 0.5 of a step, Gaussian smearing of 0.02 eV and a dipole correction. Each gas is one molecule in a box, at the same cutoff. The PAW datasets are VASP's Br_GW, H_GW and Si, whose projectors are applied in real space on slabs. Structures were converged on r²SCAN+rVV10's own forces, to 0.03 eV/Å unless a doubt says otherwise, by our optimiser, in which a learned potential only chooses the next point. Each energy is then a single point from a fresh start, with its total moment held at a whole number. Where a closed shell on a slab had orbitals that polarise easily, or a narrow gap, a start with opposed moments was tried too, and a triplet if that won, if the gap was narrow or, in r²SCAN+rVV10, if one atom had filled and empty levels close together. A molecule with a small gap was tried at other total moments. Other methods began from r²SCAN+rVV10's moments, and on a slab kept an open shell's total. The lowest state is given, and that search can miss a lower one. The values in HSE06-D3(BJ), rev-vdW-DF2 and RPBE are such single points on r²SCAN+rVV10's structures, and not those methods' own minima or saddles. RPBE has no dispersion term, so can put a state that dispersion binds, as it does a large adsorbed molecule, far too high. Short launches in RPBE start each run, seed its spins, and print the charges of r²SCAN+rVV10's orbitals, which they then hold still. Their energies and forces, of which VASP can warn, aren't used.", "search": "Paths were searched with the potential PET-MAD (PET-MAD-S 1.6, learned from r²SCAN without spin), with D3(BJ) added. From 2 choices of reacting atoms it relaxed 103 poses with the bonds half made, tried to climb from 10 of them to saddles, and drove the bonds from 10 other starts, and found 5 paths, repeats included. 2 of the lowest paths were then tried in DFT. The record gives one that runs downhill from the gas if there is one, and otherwise the lowest, preferring those without side reactions. Each saddle has a negative curvature in DFT, and was followed down on both sides. A lower path, or another reaction altogether, may exist. Any barrier between the gas and the path's start wasn't searched for in DFT.", "clusters": "A value “on a cluster” is the slab's in HSE06-D3(BJ), plus the named method's less HSE06-D3(BJ)'s on H14Br2Si7, which is cut from each structure around the reacting atoms, with H on its 10 cut bonds. A gas is its own cluster. Those runs are PySCF's, all-electron and scalar-relativistic (X2C), with density fitting and no counterpoise correction. The functionals are in x2c-TZVPPall with added diffuse functions, and the VV10 and rVV10 terms are evaluated on densities that were converged without them. CCSD(T) is on restricted Hartree–Fock orbitals in x2c-TZVPPall, with a frozen core, and without the empty natural orbitals that MP2 and HSE06 hardly fill. MP2 adds those orbitals and the step to x2c-QZVPPall with diffuse functions, without extrapolating. Whatever the cluster leaves out, such as most of a molecule's binding by dispersion, stays the hybrid's. As a test of the cut, the change from r²SCAN+rVV10 to HSE06-D3(BJ) in the reaction energy differs by 0.08 eV between cluster and slab, or 3% of that value. In six other cases, ωB97M-V's values on a cluster lay a mean 0.07 eV (6%) from its values on the whole slab in our DFT code, mostly binding more, and 0.19 eV (25%) for one adsorption.", "zero_point_terms": "They are harmonic, from the vibrations of 13 atoms at and around the reacting bonds, with all the others held. Each is for r²SCAN+rVV10's own states, and needn't suit a method whose value is between others. DFT's are from central differences of 0.03 Å, which soften the turning of an X–H, so that a free H₂'s or HF's reads up to about 200i cm⁻¹. "}, "known_errors": ["This sort of step missed our check against measurements. Against 3 measured activation energies of hydrides' and HCl's sticking on Si(001) and Ge(001), with zero-point terms added and the lowest of our mechanisms for each, r²SCAN+rVV10 was off by 0.33 eV on average (98% of their mean size), and too low in each. On the same structures the error was 0.26 eV (77%) in HSE06-D3(BJ), 0.21 eV (62%) in rev-vdW-DF2, 0.19 eV (57%) in RPBE. An apparent activation energy of sticking is only a rough measure of the saddle's energy from the gas. These checks, and any counts of repeated searches, are from calculations in our DFT code, another code. On our DFT code's structures for 81 cases, VASP's barriers and energies differed from that code's by a mean 0.016 eV in r²SCAN+rVV10 (1.4% of their mean size), by 0.009 eV or less in HSE06-D3(BJ) and RPBE (under 1%), and by 0.031 eV in rev-vdW-DF2 (3%). In the 38 quickest of 64 cases that were repeated whole, r²SCAN+rVV10's values differed by a median 0.013 eV (1%). But three of those searches ended with another path or site, and had values up to fourfold, or 1.5 eV, apart.", "In 94 random steps of this kind, a second search with two to four times the tries found a path more than 0.1 eV lower, or one with no barrier, in 6, where barriers averaged 1.0 eV. Six slower ones hadn't ended, and neither search can find a mechanism that wasn't among its routes.", "In our DFT code, a finer k-mesh moved barriers and reaction energies by under 0.01 eV on average (under 1%), and by 0.17 eV at most.", "Energies are electronic ones, extrapolated to no smearing, with no zero-point, thermal or entropy terms and no spin–orbit coupling. They hold for this slab and coverage, and the slab's size wasn't varied for this case."], "reacting_bonds": {"site_and_mechanism": "SiH₂Br goes to a surface Si atom and Br to the other", "bonds_to_form": ["Si83–Si2", "Br84–Si5"], "bonds_to_break": ["Si83–Br84"]}, "outcome": "One saddle was found on the path.", "values": [{"quantity": "barrier", "definition": "The energy of the saddle less that of the path's start.", "eV": {"r²SCAN+rVV10": 0.02, "CCSD(T) on a cluster": 0.05, "HSE06-D3(BJ)": 0.0, "rev-vdW-DF2": 0.03, "RPBE": 0.03, "ωB97M-V on a cluster": 0.05}, "agreement": "The slab's 3 methods with dispersion span 0.03 eV.", "zero_point_term_to_add_eV": {"r²SCAN+rVV10": -0.01}}, {"quantity": "saddle's energy from the gas", "definition": "The energy of the saddle less that of the reactants apart. It's negative where the saddle lies below the gas's level.", "eV": {"r²SCAN+rVV10": -0.5, "CCSD(T) on a cluster": -0.47, "HSE06-D3(BJ)": -0.69, "rev-vdW-DF2": -0.52, "RPBE": 0.22, "ωB97M-V on a cluster": -0.57}, "agreement": "The slab's 3 methods with dispersion agree on the sign, and span 0.19 eV, or 38% of r²SCAN+rVV10's value. RPBE, without dispersion, has the opposite sign to r²SCAN+rVV10.", "zero_point_term_to_add_eV": {"r²SCAN+rVV10": 0.01}}, {"quantity": "reverse barrier", "definition": "The energy of the saddle less that of the path's end.", "eV": {"r²SCAN+rVV10": 2.07, "CCSD(T) on a cluster": 2.21, "HSE06-D3(BJ)": 2.1, "rev-vdW-DF2": 1.9, "RPBE": 1.69, "ωB97M-V on a cluster": 2.11}, "agreement": "The slab's 3 methods with dispersion span 0.20 eV, or 10% of r²SCAN+rVV10's value.", "zero_point_term_to_add_eV": {"r²SCAN+rVV10": -0.03}}, {"quantity": "largest rise", "definition": "Each method's own largest rise from one state to a later one, between the reactants and the products, among the states that it calculated. In r²SCAN+rVV10 it's from the path's start to the saddle.", "eV": {"r²SCAN+rVV10": 0.02, "CCSD(T) on a cluster": 0.05, "HSE06-D3(BJ)": 0.0, "rev-vdW-DF2": 0.03, "RPBE": 0.22, "ωB97M-V on a cluster": 0.05}, "agreement": "The slab's 3 methods with dispersion span 0.03 eV.", "zero_point_term_to_add_eV": {"r²SCAN+rVV10": -0.01}}, {"quantity": "adsorption energy", "definition": "The energy of the path's start less that of the reactants apart. It's negative where the gas binds, before it reacts. Only places near the reacting sites were searched.", "eV": {"r²SCAN+rVV10": -0.51, "CCSD(T) on a cluster": -0.52, "HSE06-D3(BJ)": -0.69, "rev-vdW-DF2": -0.54, "RPBE": 0.19, "ωB97M-V on a cluster": -0.62}, "agreement": "The slab's 3 methods with dispersion agree on the sign, and span 0.18 eV, or 35% of r²SCAN+rVV10's value. RPBE, without dispersion, has the opposite sign to r²SCAN+rVV10.", "zero_point_term_to_add_eV": {"r²SCAN+rVV10": 0.01}}, {"quantity": "reaction energy", "definition": "The energy of the path's end less that of the reactants apart. It's negative where the step releases energy. The product is the minimum in which this path ends, and may not be the lowest.", "eV": {"r²SCAN+rVV10": -2.57, "CCSD(T) on a cluster": -2.69, "HSE06-D3(BJ)": -2.79, "rev-vdW-DF2": -2.42, "RPBE": -1.47, "ωB97M-V on a cluster": -2.68}, "agreement": "The slab's 3 methods with dispersion agree on the sign, and span 0.37 eV, or 14% of r²SCAN+rVV10's value. RPBE, without dispersion, has the same sign as r²SCAN+rVV10.", "zero_point_term_to_add_eV": {"r²SCAN+rVV10": 0.04}}], "rate_constants": {"about": "log₁₀ of rates in s⁻¹ over one saddle at one site, by harmonic transition-state theory. Each takes its method's energies, and r²SCAN+rVV10's quantum vibrations of the atoms that the zero-point terms cover, with those under 50 cm⁻¹ raised to that. The spread is that of the methods with dispersion. It isn't the whole error, since tunnelling, other paths, anharmonic motion and the other atoms' entropy are left out. None is given where a barrier is too low for the theory, or from a molecule that the method binds by under 3kT. They haven't been checked against measurements, and aren't rates of growth or etching.", "tables": [{"of": "From the gas over the saddle. It's for a free site and an ideal gas at 1 Torr, and holds while adsorbed molecules mostly desorb again. None is given where they would mostly fill the site.", "rates": [{"celsius": 400, "log10_per_second": {"r²SCAN+rVV10": 3.6, "CCSD(T) on a cluster": 3.5, "HSE06-D3(BJ)": null, "rev-vdW-DF2": 3.8, "RPBE": -1.7, "ωB97M-V on a cluster": 4.2}}, {"celsius": 600, "log10_per_second": {"r²SCAN+rVV10": 3.0, "CCSD(T) on a cluster": 2.9, "HSE06-D3(BJ)": 4.1, "rev-vdW-DF2": 3.1, "RPBE": -1.1, "ωB97M-V on a cluster": 3.4}, "spread_in_decades": 1.2}, {"celsius": 800, "log10_per_second": {"r²SCAN+rVV10": 2.6, "CCSD(T) on a cluster": 2.5, "HSE06-D3(BJ)": 3.6, "rev-vdW-DF2": 2.7, "RPBE": -0.7, "ωB97M-V on a cluster": 3.0}, "spread_in_decades": 1.1}, {"celsius": 1000, "log10_per_second": {"r²SCAN+rVV10": 2.4, "CCSD(T) on a cluster": 2.3, "HSE06-D3(BJ)": 3.2, "rev-vdW-DF2": 2.5, "RPBE": -0.4, "ωB97M-V on a cluster": 2.7}, "spread_in_decades": 0.9}]}, {"of": "From the path's start over the saddle. The molecule can desorb instead, so this doesn't rank gases by how readily they react.", "rates": [{"celsius": 400, "log10_per_second": {"r²SCAN+rVV10": null, "CCSD(T) on a cluster": 11.8, "HSE06-D3(BJ)": null, "rev-vdW-DF2": null, "RPBE": null, "ωB97M-V on a cluster": 11.8}}, {"celsius": 600, "log10_per_second": {"r²SCAN+rVV10": null, "CCSD(T) on a cluster": 11.9, "HSE06-D3(BJ)": null, "rev-vdW-DF2": null, "RPBE": null, "ωB97M-V on a cluster": 11.9}}, {"celsius": 800, "log10_per_second": {"r²SCAN+rVV10": null, "CCSD(T) on a cluster": 11.9, "HSE06-D3(BJ)": null, "rev-vdW-DF2": null, "RPBE": null, "ωB97M-V on a cluster": 11.9}}, {"celsius": 1000, "log10_per_second": {"r²SCAN+rVV10": null, "CCSD(T) on a cluster": 12.0, "HSE06-D3(BJ)": null, "rev-vdW-DF2": null, "RPBE": null, "ωB97M-V on a cluster": 12.0}}]}, {"of": "Backwards from the path's end over the saddle.", "rates": [{"celsius": 400, "log10_per_second": {"r²SCAN+rVV10": -2.7, "CCSD(T) on a cluster": -3.7, "HSE06-D3(BJ)": -2.8, "rev-vdW-DF2": -1.4, "RPBE": 0.2, "ωB97M-V on a cluster": -2.9}, "spread_in_decades": 2.3}, {"celsius": 600, "log10_per_second": {"r²SCAN+rVV10": 0.9, "CCSD(T) on a cluster": 0.1, "HSE06-D3(BJ)": 0.7, "rev-vdW-DF2": 1.9, "RPBE": 3.1, "ωB97M-V on a cluster": 0.7}, "spread_in_decades": 1.8}, {"celsius": 800, "log10_per_second": {"r²SCAN+rVV10": 3.1, "CCSD(T) on a cluster": 2.4, "HSE06-D3(BJ)": 3.0, "rev-vdW-DF2": 3.9, "RPBE": 4.9, "ωB97M-V on a cluster": 2.9}, "spread_in_decades": 1.5}, {"celsius": 1000, "log10_per_second": {"r²SCAN+rVV10": 4.6, "CCSD(T) on a cluster": 4.1, "HSE06-D3(BJ)": 4.5, "rev-vdW-DF2": 5.3, "RPBE": 6.1, "ωB97M-V on a cluster": 4.5}, "spread_in_decades": 1.2}]}]}, "notes": ["HSE06-D3(BJ)'s exact exchange is on VASP's coarser grid (PRECFOCK = Fast). "], "states": {"about": "All of these are r²SCAN+rVV10's, unless a key names another method. An atom's number is its place in the cell, and a bonded neighbour is any atom within about 1.3 times the sum of the covalent radii, which at a saddle can be a mere contact. Energies count from the surface before the step, with any arriving gas far away. An imaginary wavenumber is from DFT's curvature along a direction that the optimiser's model gave, so its size is roughly a lower limit. Stiff vibrations are the harmonic ones above 1300 cm⁻¹, of the atoms around the reacting bonds alone. A slab's gap and edges are those of the whole thin slab at its k-points, surface states and underside included, so they aren't the material's own. Those points omit Γ, so they can overstate even the slab's gap, and serve only to compare states. Where a molecule has no bound empty level, its LUMO is a state of its box. The dipole is the whole cell's, and is positive where its positive end is on top. Bader's charges are left out where their basins were doubtful, and on a slab with covalent bonds between like atoms, where their signs can mislead. Hirshfeld's are on another scale, and are usually several times smaller. ", "in_order": [{"state": "the surface before the step", "is": "a minimum", "stiff_vibrations_per_cm": [2134, 2159], "bonded_neighbours_Å": {"Si2": "Si5 2.28, Si4 2.37, Si14 2.41", "Si5": "Si2 2.28, Si17 2.32, Si3 2.34"}, "hirshfeld_charges_e": {"Si2": -0.07, "Si5": 0.1}, "gap_eV": {"r²SCAN+rVV10": 0.99, "HSE06-D3(BJ)": 1.4}, "band_edges_from_the_vacuum_eV": {"r²SCAN+rVV10": {"highest_filled": -5.14, "lowest_empty": -4.16}, "HSE06-D3(BJ)": {"highest_filled": -5.35, "lowest_empty": -3.95}}, "dipole_e_Å": -0.07}, {"state": "the arriving gas", "is": "a molecule of SiH₂Br₂", "lengths_Å": {"Si83–Br84": 2.2}, "stiff_vibrations_per_cm": [2254, 2270], "bonded_neighbours_Å": {"Si83": "H86 1.47, H87 1.47, Br84 2.20, Br85 2.20", "Br84": "Si83 2.20"}, "hirshfeld_charges_e": {"Si83": 0.31, "Br84": -0.09}, "homo_lumo_gap_eV": {"r²SCAN+rVV10": 6.38, "HSE06-D3(BJ)": 7.02}}, {"state": "the path's start", "is": "a minimum", "energy_eV": -0.51, "lengths_Å": {"Si83–Si2": 3.36, "Br84–Si5": 2.65, "Si83–Br84": 2.29}, "stiff_vibrations_per_cm": [2113, 2142, 2280, 2321], "bonded_neighbours_Å": {"Si2": "Si5 2.31, Si4 2.37, Si14 2.37", "Si5": "Si2 2.31, Si17 2.34, Si3 2.34, Br84 2.65", "Si83": "H87 1.47, H86 1.47, Br85 2.21, Br84 2.29", "Br84": "Si83 2.29, Si5 2.65"}, "hirshfeld_charges_e": {"Si2": -0.1, "Si5": 0.08, "Si83": 0.31, "Br84": 0.1}, "gap_eV": {"r²SCAN+rVV10": 1.51, "HSE06-D3(BJ)": 1.93}, "dipole_e_Å": 0.17}, {"state": "the saddle", "is": "a saddle", "energy_eV": -0.5, "lengths_Å": {"Si83–Si2": 3.06, "Br84–Si5": 2.55, "Si83–Br84": 2.33}, "angles_deg": {"Br84–Si83–Si2": 80, "Si83–Br84–Si5": 94}, "stiff_vibrations_per_cm": [2118, 2146, 2265, 2317], "bonded_neighbours_Å": {"Si2": "Si5 2.31, Si14 2.36, Si4 2.36", "Si5": "Si2 2.31, Si17 2.33, Si3 2.34, Br84 2.55", "Si83": "H87 1.47, H86 1.47, Br85 2.25, Br84 2.33", "Br84": "Si83 2.33, Si5 2.55"}, "hirshfeld_charges_e": {"Si2": -0.09, "Si5": 0.07, "Si83": 0.29, "Br84": 0.1}, "gap_eV": {"r²SCAN+rVV10": 1.64, "HSE06-D3(BJ)": 2.06}, "dipole_e_Å": -0.03}, {"state": "the path's end", "is": "a minimum", "energy_eV": -2.57, "lengths_Å": {"Si83–Si2": 2.36, "Br84–Si5": 2.26, "Si83–Br84": 3.93}, "stiff_vibrations_per_cm": [2155, 2169, 2213, 2245], "bonded_neighbours_Å": {"Si2": "Si5 2.34, Si4 2.35, Si14 2.35, Si83 2.36", "Si5": "Br84 2.26, Si3 2.34, Si2 2.34, Si17 2.35", "Si83": "H86 1.48, H87 1.48, Br85 2.23, Si2 2.36", "Br84": "Si5 2.26"}, "hirshfeld_charges_e": {"Si2": -0.01, "Si5": 0.08, "Si83": 0.21, "Br84": -0.04}, "gap_eV": {"r²SCAN+rVV10": 2.06, "HSE06-D3(BJ)": 2.49}, "dipole_e_Å": -0.24}]}, "structures": {"about": "Positions in Å of the reacting groups and the atoms that hold them, with the vacuum along +z. The slab is periodic in its plane, so two bonded atoms may be printed a cell apart. The minima and saddles are r²SCAN+rVV10's.", "the path's start": "Si2 3.79 1.14 15.12; Si3 7.69 1.34 14.81; Si4 2.00 2.66 14.85; Si5 5.63 2.44 14.59; Si14 3.85 0.04 13.03; Si17 5.76 4.12 12.97; Si83 5.01 1.96 18.15; Br84 5.80 3.72 16.90; Br85 5.67 2.47 20.20; H86 3.54 2.00 18.11; H87 5.71 0.75 17.70", "the saddle": "Si2 3.81 1.17 15.06; Si3 7.69 1.34 14.81; Si4 2.00 2.66 14.85; Si5 5.65 2.48 14.60; Si14 3.84 0.01 13.01; Si17 5.76 4.13 12.96; Si83 4.74 1.64 17.95; Br84 5.61 3.54 16.91; Br85 5.36 2.12 20.05; H86 3.27 1.69 17.99; H87 5.53 0.45 17.59", "the path's end": "Si2 3.84 1.35 14.89; Si3 7.71 1.35 14.85; Si4 1.93 2.72 14.88; Si5 5.77 2.66 14.82; Si14 3.84 -0.02 12.98; Si17 5.77 4.10 12.97; Si83 4.02 0.30 17.00; Br84 5.77 3.82 16.77; Br85 2.58 1.30 18.39; H86 3.69 -1.14 17.03; H87 5.38 0.50 17.55"}, "run_times": ["relaxations with the learned potential PET-MAD and D3(BJ) (82 atoms): 22 s on 8 vCPUs (AMD EPYC).", "search for the step's paths with the learned potential PET-MAD and D3(BJ) (87 atoms): 1,181 s on 16 vCPUs (Intel Xeon).", "single points of a molecule or a capped cluster in HSE06-D3(BJ), ωB97M-V, r²SCAN+rVV10, in a triple-zeta basis, in PySCF, 2 runs (5 to 18 atoms): 51 to 180 s each on 8 vCPUs (AMD EPYC).", "CCSD(T) of a molecule or a capped cluster in a triple-zeta basis, with MP2 in a quadruple-zeta one, in PySCF, 2 runs (5 to 18 atoms): 62 to 439 s each on 8 vCPUs (AMD EPYC).", "single points of a molecule or a capped cluster in HSE06-D3(BJ), ωB97M-V, r²SCAN+rVV10, in a triple-zeta basis, in PySCF, 3 runs (23 atoms): 271 to 371 s each on 16 vCPUs (AMD EPYC).", "CCSD(T) of a molecule or a capped cluster in a triple-zeta basis, with MP2 in a quadruple-zeta one, in PySCF, 3 runs (23 atoms): 2,681 to 4,500 s each on 16 vCPUs (AMD EPYC, Intel Xeon)."]}